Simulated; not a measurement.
{"formula": "Li6BeZrF12", "space_group": "I4_1/amd", "property": "electric field gradients and quadrupole couplings", "method": {"name": "r²SCAN", "program": "dft", "known_error": "In our tests on 74 crystals, 83 quadrupole couplings of various elements lay typically 10% from the measured ones, and within 25% four times in five, though small ones can be far off."}, "notes": ["The gradients are for atoms at rest. Vzz is the tensor's principal value of largest size. A coupling is the size of eQVzz/h, for the isotope's tabulated quadrupole moment Q (Stone, IAEA, INDC(NDS)-0833, 2021). A site's number counts its element's sites in the structure's order.", "The remaining notes are on the crystal's structure and ground state.", "The gap of a halide in r²SCAN is typically 25 to 35% too narrow, by our tests."], "structure": {"origin_choice": 2, "cell": {"a": 6.542, "c": 18.397}, "sites": [["Li", "8e", 0, 0.25, 0.103], ["Li", "16f", 0.2352, 0, 0], ["Be", "4a", 0, 0.75, 0.125], ["Zr", "4b", 0, 0.25, 0.375], ["F", "16h", 0, 0.0197, 0.2901], ["F", "16h", 0, 0.0365, 0.5772], ["F", "16h", 0, 0.0572, 0.9255]], "relaxed_in": "r²SCAN", "starting_structure": "a measured one from the Crystallography Open Database"}, "values": {"sites": {"Li1": {"Vzz_1e21_V_per_m2": -0.046, "asymmetry": 0.1, "Vzz_axis": "at right angles to c", "isotope": "7Li", "quadrupole_coupling_size_MHz": 0.045, "highest_NQR_line_MHz": 0.023}, "Li2": {"Vzz_1e21_V_per_m2": -0.181, "asymmetry": 0.35, "Vzz_axis": "towards a neighbouring F", "isotope": "7Li", "quadrupole_coupling_size_MHz": 0.175, "highest_NQR_line_MHz": 0.089}, "Be": {"Vzz_1e21_V_per_m2": -0.041, "asymmetry": 0.0, "isotope": "9Be", "quadrupole_coupling_size_MHz": 0.053, "highest_NQR_line_MHz": 0.026}, "Zr": {"Vzz_1e21_V_per_m2": 1.76, "asymmetry": 0.0, "isotope": "91Zr", "quadrupole_coupling_size_MHz": 7.47, "highest_NQR_line_MHz": 2.24}, "F1": {"Vzz_1e21_V_per_m2": 4.8, "asymmetry": 0.05}, "F2": {"Vzz_1e21_V_per_m2": 3.92, "asymmetry": 0.62}, "F3": {"Vzz_1e21_V_per_m2": 5.59, "asymmetry": 0.1}}}, "ground_state": {"method": "r²SCAN", "program": "dft", "energy_above_hull_meV_per_atom": 10, "magnetic_order": "none"}, "run_times": {"this_property": ["r²SCAN single point with electric field gradients (40 atoms, 100 k-points): 7 s on 16 vCPUs (AMD EPYC)."]}}